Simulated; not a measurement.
{"defect": "a vacancy of O", "passivant": "2 H", "place": "0.2 Å into the amorphous SiO₂ from interface 1, Si(001) under SiO₂", "stack": "SiO₂ on Si(001) (model 2)", "series": ["the passivants of one O vacancy (at O183, a vacancy of O) in a stack of SiO₂ on Si(001) (model 2), by the passivant", "2 H at the O vacancy of amorphous SiO₂ in a stack of SiO₂ on Si(001) (model 2), by its depth at interface 1, Si(001) under SiO₂"], "model": "The clean cell has 257 atoms and is 12.2 × 12.2 Å in the plane. It repeats 18 Å of Si and 12 Å of amorphous SiO₂, with no vacuum. In the plane the Si has r²SCAN's lattice constant (a = 5.444 Å). The film is one small, fully bonded network of about 2.2 g/cm³, which stands in for the glass. The channel's atoms with one, two and three bonds to O number 5, 4 and 3 at interface 1, and 3, 4 and 5 at interface 2. The cell is one of 48 networks that were annealed by switching bonds under a model of springs, with six H atoms on chosen sorts of site. The learned potential PET-MAD relaxed the lowest, and r²SCAN chose among eight for a low energy, a clean gap, a small field in the channel and a usual density. The cell was aged until 47 anneals and pushes with PET-MAD proposed nothing that r²SCAN put 0.01 eV lower. r²SCAN then relaxed its atoms and its period. A real interface has many local structures, and this is only one.", "method": "Plane-wave PAW DFT in our DFT code, with waves that fade out about a cutoff of 510 eV and end at 561, the one k-point (¼, ¼, ¼) and 0.01 eV of Gaussian smearing. The meta-GGA r²SCAN and the screened hybrid HSE06 each relaxed all the atoms, at a fixed lattice. The learned potential PET-MAD, which knows no charge, relaxed 46 starts of the bare defect and 54 with the passivant, and proposed their forms. Rough neutral single points, and then the relaxed states' orbitals, suggested which charges could be stable with the Fermi level between about -1.6 and 2.7 eV on HSE06's scale below. No charge past ±4 was tried, nor past ±2 in a cell that differs from the clean one only by an O atom or an added H. r²SCAN relaxed the likeliest forms, and any that were built by rule, with the charge +2, +1, 0, −1 or −2 when bare and +4, +2, +1 or 0 with the passivant. In each charge that the bare defect or the passivated one held, it also relaxed any new form among the lowest two that another learned potential found from those forms and 32 or more distortions. For the bare and the passivated defect that search had two rounds, whose starts and forms are counted together, repeats included. The second had more and other distortions, and handed up to twice as many forms to r²SCAN. HSE06 relaxed the lowest of them, and further starts. Each charge's lowest state was then solved again with a free spin and a search for lower electronic states. A charge counts only if it stays at the defect, and its periodic images are removed by this study's own solution of Komsa and Pasquarello's model for layered dielectrics. The single points are only of the charges that HSE06 holds. So small a cell can't show a shallow level. A layer's band edges are calculated apart, in the same functional on a k-mesh, and lined up by the potential at its inner atoms. They are the bulk material's, and lack a thin layer's confinement, though a monolayer's are those of the lone sheet. A crystal's have r²SCAN's shift from spin–orbit coupling, which nothing else has, and a glass's lie in the tails of its bands. No energy has vibrations or temperature.", "known_errors": "Against 10 measured activation energies of H₂'s reaction with dangling bonds and of the H's loss, with zero-point terms, HSE06 was 0.35 eV off on average (16% of their size). That missed our marks, but beat predicting no change between like cases. The others' mean misses were: HISS 0.36 eV (17%), r²SCAN 0.39 eV (18%). At the Si and Ge of a channel, its barriers counted from H₂ in the gas were on average 0.33 eV too low (21%), and its energies to free an H atom 0.48 eV too high (18%). Some of the measured barriers count from H₂ dissolved in the oxide, which could move that first error by 0.1 eV (6%) either way. Those are all in Si, SiGe, SiC or SiO₂, and no other material's, passivant's or step's energy was checked. r²SCAN's anharmonic X–H stretches were on average 2.6% from 12 measured ones, some of them on free surfaces. That failed our check, as it did no better between like cases than predicting no change. Against 10 measured levels of dangling bonds at Si and SiC under SiO₂, HSE06 was 0.58 eV off on average (28% of the gap). That failed our check, as it did no better between like cases than predicting no change. On Si its +1/0 levels were on average 0.31 eV too low (28%), and its 0/−1 levels 0.13 eV too high (12%). On SiC those of a C adatom over a second-layer C, which may not be the measured centre, were 2.01 eV too high (62%). Against 46 measured levels of main-group defects in bulk crystals, placed in the middle of such stacks' channels, HSE06 gave a value for 43, and was 0.13 eV off on average (7% of the gap). That missed our marks, but beat predicting no change between like cases. Against 24 measured levels of transition metals placed likewise, HSE06 was 0.18 eV off on average (13% of the gap). That passed our check. Against 9 measured levels in insulators, which are less surely assigned, HSE06 gave a value for 7, and was 0.54 eV off on average (8% of the insulator's calculated gap), mostly too low. That missed our marks, but beat predicting no change between like cases. Against 36 measured valence offsets at insulators, HSE06 was 0.73 eV off on average (36% of their size), mostly too low. That missed our marks, but beat predicting no change between like cases. HSE06's isotropic hyperfine couplings were a median of 22% from 9 measured ones. That missed our marks, but beat predicting no change between like cases. This stack's HSE06 barrier for holes from Si into amorphous SiO₂, as a mean over its interfaces, is 0.73 eV (16%) under the median of 4 laboratories' measurements. This stack's HSE06 barrier for electrons from the valence edge of Si into amorphous SiO₂, as a mean over its interfaces, is 0.51 eV (12%) under the median of 2 laboratories' measurements. A 4×4 k-mesh moved r²SCAN's formation energies of seven defects by up to 0.03 eV (about 1%) in a stack on Si that is 12 Å wide, and a Si vacancy's by 0.18 eV (about 5%) in one of 11 Å. The search for forms had one round unless the method says two, and it can miss a lower one, above all in a glass. After one round, a harder search put some charge over 0.1 eV lower in r²SCAN in 18 of 70 random defects, by 0.55 eV on average (19% of those formation energies) and up to 1.3. After two, a third round did so in 8 of 50 others, by 0.47 eV on average (23% of those formation energies) and up to 1.0. A state with fewer than two unpaired electrons had our DFT code's light search for lower electronic states, and its standard one lowered none of 180 such states. In 139 defects, VASP's r²SCAN levels on the same structures differed by 0.02 eV on average (0.8% of the first layer's HSE06 gap). In 73 cases drawn at random, a wider search from another seed found a passivated form over 0.1 eV lower in r²SCAN for 21, by up to 3.44 eV (74% of its binding energy). In 69 cases, VASP's r²SCAN binding energy on the same structures differed by 0.03 eV on average (0.5%).", "notes": ["The lone interstitial: In HSE06's charge +1 it brings the new bond O222–H258. In HSE06's charge −1 it brings the new bond Si174–H258.", "At a level outside the gap of Si, one of the two charges would in time give its carrier to those bands. It stays at the defect here, since this thin cell's gap is wider or its own atoms hold it.", "Bare: The defect may have further levels in its own layer's wider gap, since a charge whose orbital lies in the bands of Si can't be kept on it here.", "With the passivant: The defect may have further levels in its own layer's wider gap, since a charge whose orbital lies in the bands of Si can't be kept on it here.", "Bare: In a separate study of the same states, a cell of twice the area moved HSE06's level +2/+1 by -0.11 eV (10% of the gap). So the levels aren't converged to better than that."], "conventions": "Edges, levels and orbitals count from each functional's own valence edge of Si, where that layer comes nearest to the bare defect, though a lone interstitial inside that layer counts from the edge at its own place. A built-in field makes that edge vary with depth, which moves any energy that changes the charge. A binding energy is what it takes to remove the passivant, and a reaction energy is negative where passivation gives energy off. An energy at an edge or at mid-gap has the Fermi level there in Si, and each defect in its lowest held charge. Atoms keep their numbers in the clean stack, added ones follow those, and z runs across the layers. Each near atom is at its periodic image nearest the defect, so a bond may cross the cell's edge. An IAO charge is an atom's charge in our DFT code's intrinsic atomic orbitals.", "band_edges_eV": {"HSE06": {"Si": {"valence": 0.0, "conduction": 1.13}, "amorphous SiO₂": {"valence": -3.76, "conduction": 3.71}}, "HISS": {"Si": {"valence": 0.0, "conduction": 1.41}, "amorphous SiO₂": {"valence": -4.24, "conduction": 4.3}}, "TASK": {"Si": {"valence": 0.0, "conduction": 1.0}, "amorphous SiO₂": {"valence": -3.48, "conduction": 5.02}}, "r²SCAN": {"Si": {"valence": 0.0, "conduction": 0.76}, "amorphous SiO₂": {"valence": -3.16, "conduction": 3.2}}, "G₀W₀ from HSE06, in the bulk crystal, on HSE06's scale, with no like correction to the defect's levels": {"known_error": "G₀W₀'s edges aren't shown to be better than the hybrids'. It has no vertex terms or vibrations, its gap of Si is 1.41 eV, or 26% over the 1.12 measured at room temperature, and a start from r²SCAN made seven crystals' gaps 6 to 15% narrower.", "Si": {"valence": -0.55, "conduction": 0.86}}}, "binding_energy_eV": {"against 2 free H atoms": {"with both in charge +2": {"HSE06": 5.88, "HISS": 6.0, "r²SCAN": 6.03}, "with both in charge +1": {"HSE06": 6.0, "HISS": 6.15, "r²SCAN": 6.05}, "with both in charge 0": {"HSE06": 5.65, "HISS": 5.91, "r²SCAN": 5.71}, "at the valence edge": {"HSE06": 5.65, "HISS": 5.91, "r²SCAN": 5.71}, "at mid-gap": {"HSE06": 5.65, "HISS": 5.91, "r²SCAN": 5.71}, "at the conduction edge": {"HSE06": 5.65, "HISS": 5.91, "r²SCAN": 5.71}}, "against 2 separate atoms of interstitial H, as found at one place 5.3 Å into the amorphous SiO₂": {"at the valence edge, where HSE06 gives that the charge +1": {"HSE06": 2.89, "r²SCAN": 3.45}, "at mid-gap, where HSE06 gives that the charge +1": {"HSE06": 4.01, "r²SCAN": 4.21}, "at the conduction edge, where HSE06 gives that the charge −1": {"HSE06": 4.27, "r²SCAN": 4.2}}}, "reaction_energy_at_mid-gap_eV": {"exchanging atoms with H₂ molecules": {"HSE06": -1.12, "HISS": -1.39, "r²SCAN": -1.04}}, "effect on the gap of Si": {"bare, it is neutral across the gap; with the passivant, it is neutral across the gap": ["HSE06", "HISS", "TASK", "r²SCAN"]}, "lowest_held_charges_as_the_Fermi_level_rises_through_that_gap": {"bare": {"HSE06": ["0"], "HISS": ["0"], "TASK": ["0"], "r²SCAN": ["0"]}, "passivated": {"HSE06": ["0"], "HISS": ["0"], "TASK": ["0"], "r²SCAN": ["0"]}}, "charge_transition_levels_eV": {"bare": {"+2/+1, which are never the lowest together in HSE06": {"HSE06": -0.23, "HISS": -0.15, "TASK": -0.6, "r²SCAN": -0.46}, "+2/0": {"HSE06": -1.12, "HISS": -1.0, "TASK": -1.49, "r²SCAN": -1.36}, "+1/0, which are never the lowest together in HSE06": {"HSE06": -2.02, "HISS": -1.86, "TASK": -2.39, "r²SCAN": -2.26}}, "passivated": {"+2/+1, which are never the lowest together in HSE06": {"HSE06": -0.35, "HISS": -0.3, "TASK": -0.63, "r²SCAN": -0.49}, "+2/0": {"HSE06": -1.01, "HISS": -0.96, "TASK": -1.5, "r²SCAN": -1.21}, "+1/0, which are never the lowest together in HSE06": {"HSE06": -1.67, "HISS": -1.62, "TASK": -2.36, "r²SCAN": -1.92}}}, "agreement_of_the_functionals": {"spread_of_the_binding_energy_at_mid-gap": "0.26 eV, or 5% of HSE06's binding energy", "all_give_the_reaction_with_the_elements_one_sign": true}, "bare_at_mid-gap_in_HSE06": [{"charge": "0", "net_spin_moment_mu_B": 0, "atoms": [{"atom": "Si161", "bonds_angstrom": {"O224": 1.615, "O189": 1.619, "O247": 1.65, "Si166": 2.555}, "bond_angles_degrees": [98.7, 102.8, 103.0, 106.6, 108.9, 135.1], "iao_charge": 1.48, "iao_charge_in_the_clean_stack": 1.83}, {"atom": "Si166", "bonds_angstrom": {"Si118": 2.394, "Si119": 2.407, "Si147": 2.463, "Si161": 2.555}, "bond_angles_degrees": [97.6, 97.7, 99.7, 105.0, 120.5, 129.6], "iao_charge": -0.07, "iao_charge_in_the_clean_stack": 0.59}], "distances_across_the_defect_angstrom": {"Si161–Si166": 2.56}, "new_bonds_angstrom": {"Si161–Si166": 2.56}, "largest_move_of_a_host_atom_angstrom": {"within 5 Å": 0.42, "beyond": 0.25}, "included_correction_for_periodic_images_eV": 0.0}], "passivated_in_HSE06": [{"charge": "+2", "net_spin_moment_mu_B": 0, "atoms": [{"atom": "H258", "bonds_angstrom": {"O224": 0.99}, "iao_charge": 0.43}, {"atom": "H259", "bonds_angstrom": {"Si161": 1.467}, "iao_charge": -0.15}, {"atom": "Si161", "bonds_angstrom": {"H259": 1.467, "O247": 1.58, "O189": 1.587, "O224": 1.75}, "bond_angles_degrees": [101.5, 103.8, 107.2, 112.8, 114.2, 115.7], "iao_charge": 1.58, "iao_charge_in_the_clean_stack": 1.83}, {"atom": "Si166", "bonds_angstrom": {"Si119": 2.291, "Si118": 2.311, "Si147": 2.378}, "bond_angles_degrees": [113.4, 115.7, 118.5], "iao_charge": 0.22, "iao_charge_in_the_clean_stack": 0.59}], "distances_across_the_defect_angstrom": {"Si161–Si166": 3.93}, "new_bonds_angstrom": {"Si161–H259": 1.47, "O224–H258": 0.99}, "largest_move_of_a_host_atom_angstrom": {"within 5 Å": 0.68, "beyond": 0.26}, "localised_orbitals": [{"eV": -0.17, "spin": "both", "filling": 0.0, "share_on_the_near_atoms": 0.57, "largest_shares": {"Si166": 0.38}}], "included_correction_for_periodic_images_eV": 0.38}, {"charge": "+1", "net_spin_moment_mu_B": 1, "atoms": [{"atom": "H258", "bonds_angstrom": {"O224": 0.987}, "iao_charge": 0.43}, {"atom": "H259", "bonds_angstrom": {"Si161": 1.457}, "iao_charge": -0.13}, {"atom": "Si161", "bonds_angstrom": {"H259": 1.457, "O247": 1.584, "O189": 1.59, "O224": 1.756}, "bond_angles_degrees": [100.9, 106.0, 106.8, 111.2, 114.2, 116.3], "iao_charge": 1.56, "iao_charge_in_the_clean_stack": 1.83}, {"atom": "Si166", "bonds_angstrom": {"Si119": 2.33, "Si118": 2.336, "Si147": 2.372}, "bond_angles_degrees": [108.3, 108.5, 110.6], "iao_charge": -0.07, "iao_charge_in_the_clean_stack": 0.59}], "distances_across_the_defect_angstrom": {"Si161–Si166": 3.64}, "new_bonds_angstrom": {"Si161–H259": 1.46, "O224–H258": 0.99}, "largest_move_of_a_host_atom_angstrom": {"within 5 Å": 0.62, "beyond": 0.33}, "hirshfeld_spins": {"Si166": 0.52}, "hyperfine_couplings_MHz": [{"atom": "Si166", "isotope": "Si-29", "isotropic": -223.1, "principal_values": [-359.3, -155.7, -154.2]}, {"atom": "Si161", "isotope": "Si-29", "isotropic": -43.6, "principal_values": [-47.9, -41.6, -41.3]}, {"atom": "Si147", "isotope": "Si-29", "isotropic": -33.7, "principal_values": [-38.6, -31.5, -30.9]}, {"atom": "Si110", "isotope": "Si-29", "isotropic": -28.6, "principal_values": [-35.3, -25.6, -24.9]}], "localised_orbitals": [{"eV": 0.75, "spin": "down", "filling": 0.0, "share_on_the_near_atoms": 0.58, "largest_shares": {"Si166": 0.37}}], "included_correction_for_periodic_images_eV": 0.14}, {"charge": "0", "net_spin_moment_mu_B": 0, "atoms": [{"atom": "H258", "bonds_angstrom": {"Si166": 1.466}, "iao_charge": -0.1}, {"atom": "H259", "bonds_angstrom": {"Si161": 1.46}, "iao_charge": -0.17}, {"atom": "Si161", "bonds_angstrom": {"H259": 1.46, "O247": 1.612, "O189": 1.616, "O224": 1.627}, "bond_angles_degrees": [104.8, 106.8, 109.3, 110.0, 112.4, 113.5], "iao_charge": 1.56, "iao_charge_in_the_clean_stack": 1.83}, {"atom": "Si166", "bonds_angstrom": {"H258": 1.466, "Si119": 2.338, "Si118": 2.345, "Si147": 2.372}, "bond_angles_degrees": [103.8, 108.4, 108.5, 110.2, 112.1, 113.4], "iao_charge": 0.13, "iao_charge_in_the_clean_stack": 0.59}], "distances_across_the_defect_angstrom": {"Si161–Si166": 3.81}, "new_bonds_angstrom": {"Si161–H259": 1.46, "Si166–H258": 1.47}, "largest_move_of_a_host_atom_angstrom": {"within 5 Å": 0.64, "beyond": 0.21}, "included_correction_for_periodic_images_eV": 0.0, "near_atoms_angstrom": {"H258": [0.25, -0.75, -0.43], "H259": [-0.25, 0.92, 0.48], "Si161": [-0.22, 0.12, 1.7], "Si166": [0.34, -1.19, -1.83], "O224": [-1.2, -1.17, 1.65], "O189": [1.26, -0.43, 2.04], "O247": [-0.72, 1.12, 2.86], "Si140": [-0.97, -2.7, 2.15], "O200": [0.51, -3.15, 1.65], "Si119": [1.94, 0.02, -3.03], "Si118": [-1.71, -1.16, -2.95], "Si154": [2.79, -0.69, 2.46], "O255": [-3.72, -0.13, -0.72], "O191": [3.7, -0.49, 1.16], "O238": [2.97, 2.35, -1.13], "Si147": [1.08, -3.44, -1.67], "O256": [-1.23, 3.09, -2.32], "Si157": [1.36, -3.99, 0.58], "O215": [-0.3, 4.35, 0.7], "Si2": [-1.9, 1.36, 3.92], "O234": [-2.85, 3.68, 0.92]}}], "hydrogen's_vibrations_in_r²SCAN": {"charge": "0", "stretches_with_only_that_bond's_atoms_moving_per_cm": [{"bond": "Si161–H259", "length_angstrom": 1.46, "with_H": {"harmonic": 2329, "anharmonic_fundamental": 2261}, "with_D": {"harmonic": 1676, "anharmonic_fundamental": 1641}}], "harmonic_modes_of_its_H_with_all_other_atoms_held_per_cm": [511, 564, 771, 930, 2291, 2310], "their_zero_point_energy_eV": {"H": 0.457, "D": 0.323}}, "higher_forms_with_the_passivant": {"charge +2": {"r²SCAN": [{"eV_higher": 1.14, "net_spin_moment_mu_B": 0, "new_bonds_angstrom": {"Si161–Si166": 2.52, "O209–H258": 1.0, "O247–H259": 0.98}}, {"eV_higher": 1.41, "net_spin_moment_mu_B": 0, "new_bonds_angstrom": {"Si161–Si166": 2.57, "O189–H258": 1.06, "O200–H258": 1.38, "O209–H259": 1.0}}, {"eV_higher": 1.45, "net_spin_moment_mu_B": 0, "new_bonds_angstrom": {"Si161–Si166": 2.52, "O191–H259": 0.97, "O255–H258": 0.98}}]}, "charge 0": {"r²SCAN": [{"eV_higher": 0.08, "net_spin_moment_mu_B": 0, "new_bonds_angstrom": {"Si161–H258": 1.46, "Si166–H259": 1.47}}, {"eV_higher": 0.27, "net_spin_moment_mu_B": 0, "new_bonds_angstrom": {"Si161–H258": 1.47, "Si166–H259": 1.48}}, {"eV_higher": 1.22, "net_spin_moment_mu_B": 0, "new_bonds_angstrom": {"Si161–Si166": 2.57, "H258–H259": 0.74}}, {"eV_higher": 1.55, "net_spin_moment_mu_B": 0, "new_bonds_angstrom": {"Si2–Si161": 2.36, "Si166–H259": 1.47, "O247–H258": 0.96}, "broken_bonds_angstrom": {"Si2–O247": 3.31}}, {"eV_higher": 2.13, "net_spin_moment_mu_B": 0, "new_bonds_angstrom": {"Si161–H259": 1.45, "O224–H258": 0.99}}]}}, "charges_tried_and_not_held_with_the_passivant": {"r²SCAN": {"+4": "a hole lay in the stack's own filled states, wholly or in part"}}, "binding_energy_in_a_second_code_eV": {"about": "r²SCAN single points on the same structures, against 2 free H atoms, with both cells in charge 0 and no correction for their images.", "VASP 6.6.1": 5.75, "our DFT code": 5.71}, "run_times": ["r²SCAN relaxation in our DFT code, 47 runs (256 to 258 atoms): 65 to 561 s each on 16 vCPUs (AMD EPYC, AMD EPYC 9755, Intel Xeon).", "search of the defect's forms with the learned potential PET-MAD, 6 runs (256 to 258 atoms): 330 to 758 s each on 16 vCPUs (AMD EPYC, Intel Xeon).", "r²SCAN single point with a search for lower states in our DFT code, 7 runs (256 to 258 atoms): 113 to 580 s each on 16 vCPUs (AMD EPYC, Intel Xeon).", "r²SCAN rough single points on the proposed forms in our DFT code, 13 runs (256 to 258 atoms): 35 to 314 s each on 16 vCPUs (AMD EPYC, AMD EPYC 9755, Intel Xeon, Intel Xeon 6975P-C).", "relaxations with a learned potential, and not DFT, 18 runs (256 to 258 atoms): 4 to 11 s each on one shared H100.", "HSE06 relaxation in our DFT code, 2 runs (256 to 257 atoms): 22 to 28 s each on one H200.", "HSE06 single point with a search for lower states in our DFT code, 3 runs (256 to 257 atoms): 32 to 37 s each on one H200.", "HSE06 relaxation in our DFT code, 5 runs (256 to 258 atoms): 14 to 24 s each on one H100.", "HSE06 single point with a search for lower states in our DFT code, 4 runs (256 to 258 atoms): 34 to 45 s each on one H100.", "HISS single point with a search for lower states in our DFT code, 3 runs (256 to 257 atoms): 46 to 57 s each on one H200.", "HISS single point with a search for lower states in our DFT code, 4 runs (256 to 258 atoms): 49 to 81 s each on one H100.", "TASK single point with a search for lower states in our DFT code, 4 runs (256 to 257 atoms): 122 to 347 s each on 16 vCPUs (AMD EPYC, Intel Xeon).", "r²SCAN relaxation in our DFT code, 30 runs (257 to 258 atoms): 11 to 33 s each on one H100.", "r²SCAN single point with a search for lower states in our DFT code, 3 runs (258 atoms): 11 to 33 s each on one H100.", "TASK single point with a search for lower states in our DFT code, 3 runs (258 atoms): 11 to 20 s each on one H100.", "r²SCAN displacements of hydrogen in our DFT code (258 atoms): 854 s on 16 vCPUs (AMD EPYC 9755).", "HSE06 relaxation in our DFT code, 3 runs (258 atoms): 273 to 689 s each on 16 vCPUs (AMD EPYC, Intel Xeon).", "HSE06 single point with a search for lower states in our DFT code, 3 runs (258 atoms): 560 to 1,209 s each on 32 vCPUs (AMD EPYC, Intel Xeon)."]}